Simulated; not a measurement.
{"formula": "MgCd5P2Cl6", "space_group": "P-3m1", "property": "effective masses", "method": {"name": "r²SCAN+rVV10 without spin–orbit coupling or phonons, as the bare bands' conductivity masses, averaged over each edge's carriers at 300 K", "program": "The DFT code and BoltzTraP2 26.3.1", "known_error": "We have no test on bands as narrow as its holes', whose masses depend strongly on the functional, and whose real carriers often hop as small polarons, while in our tests the electrons' masses of 12 semiconductors were 8% off HSE06's."}, "notes": ["A carrier's mass is the harmonic mean over directions.", "The distance to the next band is the least at one k-point, among the states within 0.1 eV of the edge.", "Values are capped at 50 mₑ. A heavier mass is only rough, and the interpolation's noise can make it far too light.", "The remaining notes are on the crystal's structure and ground state.", "The gap in r²SCAN+rVV10 is typically 20 to 30% too narrow, by our tests."], "values": {"electron_mass_mₑ": 0.3, "electron_masses_by_direction_mₑ": {"in the ab plane": 0.3, "along c": 0.29}, "electron_density_of_states_mass_mₑ": 0.29, "effective_density_of_conduction_states_at_300_K_per_cm3": 3.9e+18, "conduction_bottom_at": "Γ", "distance_to_the_next_conduction_band_eV": 0.97, "hole_mass_mₑ": 19, "hole_masses_by_direction_mₑ": {"in the ab plane": 13, "along c": "over 50"}, "hole_density_of_states_mass_mₑ": 18, "effective_density_of_valence_states_at_300_K_per_cm3": 1.9e+21, "valence_top_at": "L", "distance_to_the_next_valence_band_eV": 0.04}, "structure": {"cell": {"a": 7.522, "c": 7.109}, "sites": [["Mg", "1a", 0, 0, 0], ["Cd", "2d", "1/3", "2/3", 0.0035], ["Cd", "3f", 0.5, 0, 0.5], ["P", "2d", "1/3", "2/3", 0.348], ["Cl", "6i", 0.1641, 0.8359, 0.8072]], "relaxed_in": "r²SCAN+rVV10", "starting_structure": "a calculated one, made by putting other elements into a structure from the Materials Project or the Crystallography Open Database and relaxing it with the learned potential PET-OMat"}, "ground_state": {"method": "r²SCAN+rVV10", "program": "dft", "energy_above_hull_meV_per_atom": 13, "magnetic_order": "none"}, "notes_on_the_results": {"notes": ["Holes, whose edge lies at L: 13.1 mₑ in the ab plane and 100 along c, with a harmonic mean of 18.5. Their density-of-states mass, with all bands and valleys, is 17.7 mₑ. At the edge's own wavevector, the next band lies 0.20 eV lower. Among the states within 0.1 eV of the edge, that vertical distance falls to about 0.04 eV."]}, "run_times": {"this_property": ["r²SCAN+rVV10 single point with band energies, 6 runs (14 atoms, 36 k-points): from 8 s (bands at 27 k-points) to 27 s (bands at 320 k-points) on 16 vCPUs (Intel Xeon), summing to 1.7 min.", "BoltzTraP2, band interpolation and Boltzmann transport (14 atoms, 5 bands, 306 irreducible k-points): 7 s on 4 vCPUs (Intel Xeon).", "Together these used 27 vCPU-minutes."]}}